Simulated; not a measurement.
{"formula": "NbSe2", "space_group": "P-6m2", "property": "electric field gradients and quadrupole couplings", "method": {"name": "r²SCAN+rVV10", "program": "dft", "known_error": "In our tests on 74 crystals, none a known magnet or with a U, 83 quadrupole couplings lay typically 10% from the measured ones, but small ones can be far off, and in four salts with nearly degenerate d orbitals Fe's Mössbauer splittings were mostly 1.6 to 3 times too large."}, "notes": ["The gradients are for atoms at rest. Vzz is the tensor's principal value of largest size. A coupling is the size of eQVzz/h, for the isotope's tabulated quadrupole moment Q (Stone, IAEA, INDC(NDS)-0833, 2021). A site's number counts its element's sites in the structure's order.", "The gradients are those of the magnetic state, whose order, uneven filling of the orbitals or slight distortion can give a site a gradient or an asymmetry that the structure's symmetry forbids. Where it makes a site's atoms differ, the largest is given. An NQR line leaves out the hyperfine field of that order, which would split it.", "The remaining notes are on the crystal's structure and ground state.", "r²SCAN+rVV10 can give a metal moments that are too large, or that the real one lacks, and can choose the wrong order."], "caution": "Some of these results are doubtful; see the notes after them.", "values": {"sites": {"Nb1": {"Vzz_1e21_V_per_m2": -7.58, "asymmetry": 0.0, "Vzz_axis": "along c", "isotope": "93Nb", "quadrupole_coupling_size_MHz": 58.7, "highest_NQR_line_MHz": 9.78}, "Nb2": {"Vzz_1e21_V_per_m2": -8.0, "asymmetry": 0.0, "Vzz_axis": "along c", "isotope": "93Nb", "quadrupole_coupling_size_MHz": 61.9, "highest_NQR_line_MHz": 10.3}, "Nb3": {"Vzz_1e21_V_per_m2": -7.74, "asymmetry": 0.0, "Vzz_axis": "along c", "isotope": "93Nb", "quadrupole_coupling_size_MHz": 59.9, "highest_NQR_line_MHz": 9.98}, "Se1": {"Vzz_1e21_V_per_m2": -6.48, "asymmetry": 0.0}, "Se2": {"Vzz_1e21_V_per_m2": -5.78, "asymmetry": 0.0}, "Se3": {"Vzz_1e21_V_per_m2": -5.52, "asymmetry": 0.0}, "Se4": {"Vzz_1e21_V_per_m2": -6.17, "asymmetry": 0.0}}}, "structure": {"cell": {"a": 3.474, "c": 25.707}, "sites": [["Nb", "1a", 0, 0, 0], ["Nb", "1d", "1/3", "2/3", 0.5], ["Nb", "2g", 0, 0, 0.2487], ["Se", "2g", 0, 0, 0.4351], ["Se", "2h", "1/3", "2/3", 0.0648], ["Se", "2i", "2/3", "1/3", 0.184], ["Se", "2i", "2/3", "1/3", 0.3137]], "relaxed_in": "r²SCAN+rVV10", "starting_structure": "a measured one from the Crystallography Open Database"}, "ground_state": {"method": "r²SCAN+rVV10", "program": "dft", "energy_above_hull_meV_per_atom": 0, "magnetic_order": "ferromagnetic", "kind_of_order_is_decided_in_this_method": false}, "notes_on_the_results": {"notes": ["By Löwdin's projections, Nb1's d orbitals hold 4.07 electrons, and dxy + dx²−y² − (dxz + dyz)/2 − dz² is −0.01, with z along the axis of Vzz; Nb2's d orbitals hold 4.06 electrons, and dxy + dx²−y² − (dxz + dyz)/2 − dz² is −0.02, with z along the axis of Vzz; Nb3's d orbitals hold 4.07 electrons, and dxy + dx²−y² − (dxz + dyz)/2 − dz² is −0.02, with z along the axis of Vzz. These counts move charge from anions to cations, so they compare only between sites with like neighbours, and to about 0.03 electron. A positive imbalance makes Vzz more positive, but uneven p orbitals, which aren't counted, often outweigh it.", "At Se1, Se2, Se3 and Se4, a coarser mesh of k-points may change the gradient by up to a quarter, or by 0.04 × 10²¹ V/m² where it is small.", "The remaining notes are on the crystal's structure and ground state.", "The magnetic order is undecided, since the lowest states are too close to rank with confidence."]}, "run_times": {"this_property": ["r²SCAN+rVV10 single point with electric field gradients, 2 runs (12 atoms, spin-polarised): 60 s (392 k-points) and 97 s (972 k-points) on 16 vCPUs (Intel Xeon).", "r²SCAN+rVV10 single point (12 atoms, 392 k-points, spin-polarised): 88 s on 16 vCPUs (Intel Xeon).", "Together these used 65 vCPU-minutes."]}}